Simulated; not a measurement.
{"formula": "PbCO3", "space_group": "Pnma", "property": "a structure, formation energy and energy above competing phases from up to four learned potentials", "method": {"name": "a look by learned potentials, starting from the crystal as relaxed in r²SCAN", "program": "UPET 0.3.1; MACE 0.3.16; ASE 3.30", "run_in": "the learned potential PET-MAD", "as_run": ["Learned potentials relaxed the crystal again, with its symmetry kept, so the structure and all values here come from their relaxations and not from DFT's. They give no moments and no gap. This is PET-MAD's structure."], "in_general": "Up to four learned potentials, and not DFT, relax the crystal, its elements and its likeliest competing phases: PET-MAD 1.6 and PET-OMATPES, which learned r²SCAN, and PET-OMat and MACE-MPA-0, which learned PBE. The first that suits it gives the values. None has dispersion or tells magnetic orders apart. For nine in ten dense, nonmagnetic crystals, volume was within 1% of r²SCAN's, and energy above competing phases within 25 meV per atom. ASE relaxes each structure, and our own scripts compare their energies. A gas is taken as a solid, with a fixed correction to r²SCAN's gas in the potentials that learned that functional."}, "notes": ["potential | learned from | space group | volume (Å³ per atom) | formation energy (eV per atom) | height above the lowest mixture (meV per atom)", "Fixed settings of the potentials' relaxations of a crystal and its competing phases, unless a run says otherwise: BFGS moves the atoms and the cell together, in steps of up to 0.15 Å, until the forces are under 0.003 eV/Å or ten energies in a row lie within 0.04 meV per atom. It stops after 300 steps, or fewer in a cell of over 20 atoms, and has then settled only if its energy moved by under 2 meV per atom in the last fifth of those steps."], "values": {"volume_in_a_learned_potential_at_its_own_relaxed_structure_in_Å³_per_atom": 13.57, "formation_energy_in_a_learned_potential_at_its_own_relaxed_structures_in_eV_per_atom": -1.498, "energy_above_competing_phases_in_a_learned_potential_at_its_own_relaxed_structures_in_meV_per_atom": -80}, "structure": {"cell": {"a": 6.095, "b": 5.189, "c": 8.529}, "sites": [["Pb", "4c", 0.2459, 0.25, 0.0831], ["C", "4c", 0.0886, 0.25, 0.7397], ["O", "4c", 0.097, 0.25, 0.5887], ["O", "8d", 0.0906, 0.0351, 0.8154]], "relaxed_in": "r²SCAN", "starting_structure": "a measured one from the Crystallography Open Database"}, "notes_on_the_results": {"notes": ["Learned potentials relaxed the crystal again, with its symmetry kept, so the structure and all values here come from their relaxations and not from DFT's. They give no moments and no gap. This is PET-MAD's structure.", "Relaxed PbCO₃: space group Pnma, 20 atoms in the primitive cell, 13.57 Å³ per atom, 6.54 g/cm³", "{\"group\": \"Pnma\", \"cell\": {\"a\": 6.099, \"b\": 5.202, \"c\": 8.554}, \"sites\": [[\"Pb\", \"4c\", 0.2463, 0.25, 0.0814], [\"C\", \"4c\", 0.089, 0.25, 0.7389], [\"O\", \"4c\", 0.0978, 0.25, 0.5883], [\"O\", \"8d\", 0.0908, 0.0357, 0.8144]]}", "Neighbours: Pb has 9 O at 2.59 to 2.77 Å. C has 3 O at 1.29 Å. O1 has 1 C at 1.29 Å and 3 Pb (1 at 2.59 and 2 at 2.77 Å). O2 has 1 C at 1.29 Å and 3 Pb (1 at 2.68, 1 at 2.69 and 1 at 2.71 Å). The shortest Pb–C distance is 3.08 Å.", "PET-MAD | r²SCAN | Pnma | 13.57 | −1.498 | −80", "PET-OMATPES | r²SCAN | Pnma | 13.41 | −1.458 | −92", "PET-OMat | PBE | Pnma | 14.04 | −1.394 | −77", "MACE-MPA-0 | PBE | Pnma | 14.36 | −1.339 | −72", "Each potential's energies are on its own scale. It relaxed the elements too, and the listed phases that were likeliest to compete: 5 compounds of other formulas. In PET-MAD the energy above these competing phases is −80 meV per atom, which is the height above the mixture.", "In each potential, the lowest mixture is 70% Pb₂O(CO₃) (from the Materials Project, space group P2_12_12_1) and 30% CO₂ (from Alexandria, space group Pa-3), by atoms.", "Relaxing the crystal took 15 steps in PET-MAD, 21 steps in PET-OMATPES (from PET-MAD's result), 25 steps in PET-OMat and 30 steps in MACE-MPA-0."]}, "run_times": {"this_calculation": ["The learned potentials MACE-MPA-0, PET-MAD, PET-OMat and PET-OMATPES, relaxation in each, 12 runs: from 22 s (1 atom) to 66 s (28 atoms) on 4 vCPUs (AMD EPYC), summing to 7.1 min."]}}